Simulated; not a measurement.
{"formula": "PdAl", "space_group": "Pm-3m", "property": "relaxed structure and ground state", "method": {"name": "RPBE", "program": "dft", "in_general": "The crystal is relaxed with density functional theory in a plane-wave PAW code, using RPBE, a GGA functional, with spin. DFT starts from a learned potential's guess (PET-MAD or PET-OMat) where that lies near the starting structure, and from the starting structure too where the guess goes far. A few collinear magnetic orders are tried wherever a moment survives, and the relaxation keeps the starting symmetry unless such an order lowers it. All this is at 0 K, for perfectly ordered crystals, without zero-point energy, spin–orbit coupling, a Hubbard U or long-range dispersion forces."}, "structure": {"cell": {"a": 3.098}, "sites": [["Pd", "1a", 0, 0, 0], ["Al", "1b", 0.5, 0.5, 0.5]], "relaxed_in": "RPBE", "starting_structure": "a calculated one from the Materials Project", "before_relaxation": {"space_group": "Pm-3m", "cell": {"a": 3.051}, "sites": [["Pd", "1a", 0, 0, 0], ["Al", "1b", 0.5, 0.5, 0.5]]}}, "values": {"volume_Å3_per_atom": 14.87, "density_g_per_cm3": 7.45, "formation_energy_eV_per_atom": -0.846, "band_gap_eV": 0.0, "magnetic_order": "none"}, "notes_on_the_results": {"notes": ["Relaxed PdAl: space group Pm-3m, 2 atoms in the primitive cell, 14.87 Å³ per atom, 7.45 g/cm³", "Neighbours: Pd has 8 Al at 2.68 Å and 6 Pd at 3.10 Å. Al has 8 Pd at 2.68 Å and 6 Al at 3.10 Å.", "Formation energy: −0.846 eV per atom, from fcc Pd (space group Fm-3m, ferromagnetic in RPBE, unlike the real metal) and fcc Al (space group Fm-3m).", "Magnetism: no moments. No lower state came from starting with parallel spins.", "Band gap (RPBE): none, so it is a metal. The density of states at the Fermi level, averaged over about 0.1 eV, is 0.32 per eV per atom."]}, "run_times": {"this_calculation": ["RPBE single point, 4 runs (2 atoms): from 3 s (500 k-points, spin-polarised) to 6 s (2,048 k-points, light settings) on 4 vCPUs, summing to 17 s.", "RPBE relaxation, 2 runs (2 atoms, 4 steps): 5 s (6,750 k-points) and 7 s (3,456 k-points) on 4 vCPUs.", "RPBE single point with band energies (2 atoms, 1,458 k-points, bands at 231 k-points): 5 s on 4 vCPUs (Intel Xeon).", "Together these used 2.3 vCPU-minutes."]}}